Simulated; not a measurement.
{"material": "R32 Ni₃Se₂(10-11) on Pnma PtSi(100)", "family": "joints between two conductors", "design": {"substrate": "PtSi", "film": "Ni3Se2", "fit": 1}, "method": "One abrupt interface between two stoichiometric slabs in vacuum, at 0 K, with the film strained to the substrate. Indices are on the axes of each space group's standard setting. Each crystal was relaxed beforehand in r²SCAN+rVV10 in VASP. The learned potential PET-MAD ranked its faces and endings, and with D3 chose the arrangement, and but for magnetic metals and some other magnets set the film's thinning and inner displacements and each slab's far face, which DFT holds as they are. r²SCAN+rVV10 in our DFT code (PAW, 480 eV, dipole correction) relaxed up to 6 Å on each side of the interface, and the same atoms of each slab alone, for up to three pairs of endings. The values are those of the pair with the highest work of separation less the cost of its two cuts, which is the potential's less what the bare slabs gain in DFT.", "check_against_measurements": {"summary": "The works were compared with published values for 30 pairs. The 6 pairs of solid elements, whose values rest on estimated surface energies, were 0.27 J/m² off (root mean square), but the 24 of a metal on a carbide, nitride or boride, mostly measured as liquid drops and then raised by 28% (the median by which the solid metals' calculated surface energies exceed their liquids' measured surface tensions), were 1.3 J/m² too high on average, and their differences hardly beat predicting none (1.15 against 1.26 J/m²). The work functions of 41 faces, nearly all of elements, were 0.31 eV off, and 0.11 eV too low on average. Works between other compounds, and the distance, are unchecked. About a fifth of the library was added after this comparison: most of its magnets, ordered alloys and semimetals, every crystal of over 24 atoms, and those with Pr, Nd or a noble gas.", "properties": {"work of separation": {"bar": "missed, with an error in a change of 1.18 J/m², against a bar of 0.45 and 1.44 for predicting no change", "least_change_taken_as_resolved": "1.45 J/m²"}, "contact potential": {"bar": "missed, with an error in a change of 0.41 eV, against a bar of 0.30 and 0.82 for predicting no change", "least_change_taken_as_resolved": "0.45 eV"}}}, "warnings": ["Nothing tests how far the two crystals would react in time, or whether this interface could be grown. Other faces, endings or oxygen contents can give very different values."], "substrate": {"formula": "PtSi", "space_group": "Pnma", "lattice_lengths_A": [5.611, 3.606, 5.932], "face": "(100)", "cells_in_the_ending": 1, "outer_planes_before_relaxing": "Si, Pt₂ at 1.0 Å, Si at 2.0 Å, Si at 2.8 Å", "on_the_relaxed_bare_face": "each element's outermost atom lies at a depth of 0.0 Å for Si and 0.8 Å for Pt", "bare_work_function_eV": 5.19}, "film": {"formula": "Ni3Se2", "space_group": "R32", "lattice_lengths_A": [5.96, 5.96, 7.173], "face": "(10-11)", "cells_in_the_ending": 1, "outer_planes_before_relaxing": "NiSe, Ni at 1.1 Å, NiSe at 2.1 Å", "on_the_relaxed_bare_face": "each element's outermost atom lies at a depth of 0.0 Å for Se and 0.3 Å for Ni", "note": "The lattice lengths are the unstrained crystal's, and the bare levels the strained film's.", "bare_work_function_eV": 4.63}, "fit": "6 cells of Ni₃Se₂(10-11) on 5 of PtSi(100), with [10-1-2] along [001], in 107.0 Å² and 190 atoms; the film is strained by +0.9% and +0.7% in the plane and −0.6% along its normal", "values": {"work_of_separation_J_per_m2": 1.6, "shortest_distance_across_A": 2.17, "contact_potential_eV": -0.56}, "standard_errors": {}, "definitions": {"work_of_separation_J_per_m2": "The energy to part the interface into two relaxed slabs, with the film still strained.", "shortest_distance_across_A": "The shortest distance between an atom of the substrate and one of the film.", "contact_potential_eV": "The film's work function less the substrate's, on the bare faces that join."}, "search": ["the learned potential PET-MAD, with D3's dispersion, relaxed 32 placings, and has a work of separation of 1.73 J/m² for this one", "PtSi ends, before relaxing and in one cell of its face, in Si, Pt₂ at 1.0 Å, Si at 2.0 Å, Si at 2.8 Å", "Ni₃Se₂ ends, before relaxing and in one cell of its face, in NiSe, Ni at 1.1 Å, NiSe at 2.1 Å", "Ni₃Se₂ is chiral, and the search may have laid it in either hand"], "other_endings": [], "bonding": "shortest distance across 2.17 Å (Ni–Si, the film's atom first); contacts within 1.17 times their covalent radii and 0.7 Å of both atoms' shortest: Ni–Si 7.5 per nm² at 2.17–2.53 Å, Se–Si 1.9 per nm² at 2.35 Å, Se–Pt 2.8 per nm² at 2.48–2.88 Å, Ni–Pt 7.5 per nm² at 2.58–2.97 Å", "structure": {"cell_A": [[0.0, 5.932, 0.0], [-18.031, 0.0, 0.0], [0.0, 0.0, 38.4]], "symbols": "Si Pt Pt Si Si Pt Pt Si Si Pt Pt Si Si Pt Pt Si Si Pt Pt Si Si Pt Pt Si Si Pt Pt Si Si Pt Pt Si Si Pt Pt Si Si Pt Pt Si Si Pt Pt Si Si Pt Pt Si Si Pt Pt Si Si Pt Pt Si Si Pt Pt Si Si Pt Pt Si Si Pt Pt Si Si Pt Pt Si Si Pt Pt Si Si Pt Pt Si Si Pt Pt Si Si Pt Pt Si Si Pt Pt Si Si Pt Pt Si Si Pt Pt Si Se Ni Ni Ni Se Se Ni Ni Ni Se Se Ni Ni Ni Se Se Ni Ni Ni Se Se Ni Ni Ni Se Se Ni Ni Ni Se Se Ni Ni Ni Se Se Ni Ni Ni Se Se Ni Ni Ni Se Se Ni Ni Ni Se Se Ni Ni Ni Se Se Ni Ni Ni Se Se Ni Ni Ni Se Se Ni Ni Ni Se Se Ni Ni Ni Se Se Ni Ni Ni Se Se Ni Ni Ni Se Se Ni Ni Ni Se", "substrate_atoms": 100, "positions_from_the_learned_potential_A": [[-13.53, 0.51, 6.59], [-11.73, 1.81, 7.41], [-13.53, 4.21, 7.51], [-11.73, 5.47, 8.35], [-13.53, 2.47, 9.19], [-11.73, 1.11, 10.24], [-13.53, 4.75, 10.33], [-11.73, 3.41, 11.21], [-13.52, 0.49, 12.07], [-11.72, 1.82, 13.04], [-13.52, 4.11, 13.1], [-11.72, 5.44, 14.06], [-13.55, 2.49, 14.9], [-11.73, 1.15, 15.77], [-13.57, 4.8, 15.87], [-11.72, 3.44, 16.79], [-13.54, 0.44, 17.73], [-11.71, 1.73, 18.53], [-13.47, 4.05, 18.62], [-11.68, 5.42, 19.47], [-9.93, 0.51, 6.59], [-8.12, 1.81, 7.41], [-9.92, 4.21, 7.51], [-8.12, 5.47, 8.35], [-9.92, 2.47, 9.19], [-8.12, 1.11, 10.24], [-9.92, 4.75, 10.33], [-8.12, 3.41, 11.21], [-9.92, 0.49, 12.07], [-8.11, 1.82, 13.04], [-9.92, 4.11, 13.1], [-8.11, 5.44, 14.06], [-9.9, 2.48, 14.89], [-8.11, 1.15, 15.88], [-9.91, 4.8, 15.85], [-8.12, 3.42, 16.97], [-9.9, 0.41, 17.73], [-8.18, 1.71, 18.72], [-9.94, 4.03, 18.63], [-8.15, 5.28, 19.6], [-6.32, 0.51, 6.59], [-4.52, 1.81, 7.41], [-6.32, 4.21, 7.51], [-4.51, 5.47, 8.35], [-6.32, 2.47, 9.19], [-4.51, 1.11, 10.24], [-6.32, 4.75, 10.33], [-4.51, 3.41, 11.21], [-6.31, 0.49, 12.07], [-4.51, 1.82, 13.04], [-6.31, 4.11, 13.1], [-4.51, 5.44, 14.06], [-6.33, 2.5, 14.9], [-4.5, 1.17, 15.77], [-6.36, 4.81, 15.93], [-4.51, 3.53, 16.78], [-6.33, 0.44, 17.83], [-4.58, 1.88, 18.43], [-6.27, 4.14, 18.77], [-4.36, 4.78, 20.17], [-2.71, 0.51, 6.59], [-0.91, 1.81, 7.41], [-2.71, 4.21, 7.51], [-0.91, 5.47, 8.35], [-2.71, 2.47, 9.19], [-0.91, 1.11, 10.24], [-2.71, 4.75, 10.33], [-0.91, 3.41, 11.21], [-2.7, 0.49, 12.07], [-0.9, 1.82, 13.04], [-2.7, 4.11, 13.1], [-0.9, 5.44, 14.06], [-2.68, 2.49, 14.89], [-0.89, 1.16, 15.87], [-2.66, 4.81, 15.82], [-0.89, 3.42, 16.95], [-2.8, 0.46, 17.71], [-1.03, 1.71, 18.74], [-2.76, 4.17, 18.56], [-1.01, 5.4, 19.72], [-17.14, 0.51, 6.59], [-15.34, 1.81, 7.41], [-17.14, 4.21, 7.51], [-15.33, 5.47, 8.35], [-17.13, 2.47, 9.19], [-15.33, 1.11, 10.24], [-17.14, 4.75, 10.33], [-15.33, 3.41, 11.21], [-17.13, 0.49, 12.07], [-15.33, 1.82, 13.04], [-17.13, 4.11, 13.1], [-15.33, 5.44, 14.06], [-17.13, 2.51, 14.93], [-15.33, 1.17, 15.84], [-17.13, 4.81, 15.93], [-15.36, 3.43, 16.99], [-17.21, 0.45, 17.86], [-15.34, 1.66, 18.68], [-17.17, 4.08, 18.7], [-15.26, 5.24, 19.64], [-7.96, 0.15, 31.81], [-8.83, 2.29, 31.51], [-9.45, 4.57, 30.68], [-5.61, 3.73, 29.59], [-7.9, 3.11, 29.57], [-7.88, 5.91, 27.55], [-8.64, 2.25, 27.53], [-9.41, 4.48, 26.49], [-5.65, 3.73, 25.49], [-7.9, 3.01, 25.42], [-7.84, 5.8, 23.4], [-8.62, 2.18, 23.36], [-9.44, 4.37, 22.05], [-8.52, 0.66, 21.29], [-7.86, 2.83, 21.25], [-13.97, 0.15, 31.81], [-14.84, 2.29, 31.51], [-15.46, 4.57, 30.68], [-11.62, 3.73, 29.59], [-13.91, 3.11, 29.57], [-13.89, 5.91, 27.55], [-14.65, 2.25, 27.53], [-15.42, 4.48, 26.49], [-11.63, 3.74, 25.44], [-13.88, 3.05, 25.43], [-13.93, 5.93, 23.34], [-14.66, 2.3, 23.37], [-15.42, 4.55, 22.08], [-14.75, 0.86, 21.22], [-13.9, 2.97, 21.23], [-10.97, 3.11, 31.81], [-11.84, 5.26, 31.51], [-12.46, 1.6, 30.68], [-8.62, 0.77, 29.59], [-10.91, 0.14, 29.57], [-10.89, 2.94, 27.55], [-11.64, 5.22, 27.53], [-12.42, 1.51, 26.49], [-8.63, 0.74, 25.45], [-10.89, 0.06, 25.41], [-10.86, 2.99, 23.34], [-11.66, 5.18, 23.31], [-12.45, 1.58, 22.4], [-11.68, 3.47, 20.68], [-10.8, 0.31, 21.48], [-1.95, 0.15, 31.81], [-2.82, 2.29, 31.51], [-3.44, 4.57, 30.68], [-17.63, 3.73, 29.59], [-1.89, 3.11, 29.57], [-1.87, 5.91, 27.55], [-2.63, 2.25, 27.53], [-3.4, 4.48, 26.49], [-17.65, 3.75, 25.48], [-1.88, 3.03, 25.43], [-1.98, 5.83, 23.41], [-2.66, 2.21, 23.42], [-3.42, 4.38, 22.21], [-2.35, 0.68, 21.21], [-1.77, 2.93, 21.33], [-16.98, 3.11, 31.81], [-17.85, 5.26, 31.51], [-0.44, 1.6, 30.68], [-14.63, 0.77, 29.59], [-16.92, 0.14, 29.57], [-16.9, 2.94, 27.55], [-17.65, 5.22, 27.53], [-0.4, 1.51, 26.49], [-14.64, 0.78, 25.45], [-16.88, 0.1, 25.46], [-16.86, 3.08, 23.41], [-17.7, 5.24, 23.46], [-0.43, 1.61, 22.64], [-17.8, 4.09, 21.2], [-16.98, 0.33, 21.55], [-4.96, 3.11, 31.81], [-5.83, 5.26, 31.51], [-6.45, 1.6, 30.68], [-2.61, 0.77, 29.59], [-4.9, 0.14, 29.57], [-4.88, 2.94, 27.55], [-5.63, 5.22, 27.53], [-6.41, 1.51, 26.49], [-2.66, 0.76, 25.48], [-4.9, 0.05, 25.4], [-4.89, 2.93, 23.44], [-5.61, 5.13, 23.34], [-6.34, 1.35, 22.38], [-5.67, 3.48, 21.31], [-4.63, 1.08, 20.78]], "relaxed_positions_A": [[-13.53, 0.51, 6.59], [-11.73, 1.81, 7.41], [-13.53, 4.21, 7.51], [-11.73, 5.47, 8.35], [-13.53, 2.47, 9.19], [-11.73, 1.11, 10.24], [-13.53, 4.75, 10.33], [-11.73, 3.41, 11.21], [-13.52, 0.49, 12.07], [-11.72, 1.82, 13.04], [-13.52, 4.11, 13.1], [-11.72, 5.44, 14.06], [-13.55, 2.5, 14.9], [-11.73, 1.17, 15.76], [-13.56, 4.81, 15.87], [-11.72, 3.45, 16.8], [-13.55, 0.44, 17.75], [-11.69, 1.72, 18.5], [-13.48, 4.04, 18.61], [-11.68, 5.4, 19.48], [-9.93, 0.51, 6.59], [-8.12, 1.81, 7.41], [-9.92, 4.21, 7.51], [-8.12, 5.47, 8.35], [-9.92, 2.47, 9.19], [-8.12, 1.11, 10.24], [-9.92, 4.75, 10.33], [-8.12, 3.41, 11.21], [-9.92, 0.49, 12.07], [-8.11, 1.82, 13.04], [-9.92, 4.11, 13.1], [-8.11, 5.44, 14.06], [-9.89, 2.48, 14.88], [-8.12, 1.15, 15.85], [-9.91, 4.8, 15.84], [-8.11, 3.42, 16.97], [-9.91, 0.39, 17.72], [-8.2, 1.67, 18.69], [-9.93, 4.01, 18.63], [-8.16, 5.28, 19.63], [-6.32, 0.51, 6.59], [-4.52, 1.81, 7.41], [-6.32, 4.21, 7.51], [-4.51, 5.47, 8.35], [-6.32, 2.47, 9.19], [-4.51, 1.11, 10.24], [-6.32, 4.75, 10.33], [-4.51, 3.41, 11.21], [-6.31, 0.49, 12.07], [-4.51, 1.82, 13.04], [-6.31, 4.11, 13.1], [-4.51, 5.44, 14.06], [-6.34, 2.5, 14.9], [-4.5, 1.18, 15.75], [-6.35, 4.82, 15.93], [-4.51, 3.52, 16.77], [-6.33, 0.42, 17.84], [-4.6, 1.87, 18.42], [-6.27, 4.13, 18.79], [-4.33, 4.76, 20.15], [-2.71, 0.51, 6.59], [-0.91, 1.81, 7.41], [-2.71, 4.21, 7.51], [-0.91, 5.47, 8.35], [-2.71, 2.47, 9.19], [-0.91, 1.11, 10.24], [-2.71, 4.75, 10.33], [-0.91, 3.41, 11.21], [-2.7, 0.49, 12.07], [-0.9, 1.82, 13.04], [-2.7, 4.11, 13.1], [-0.9, 5.44, 14.06], [-2.67, 2.49, 14.88], [-0.88, 1.17, 15.84], [-2.66, 4.82, 15.79], [-0.89, 3.42, 16.94], [-2.83, 0.46, 17.7], [-1.07, 1.69, 18.7], [-2.77, 4.16, 18.52], [-1.06, 5.38, 19.72], [-17.14, 0.51, 6.59], [-15.34, 1.81, 7.41], [-17.14, 4.21, 7.51], [-15.33, 5.47, 8.35], [-17.13, 2.47, 9.19], [-15.33, 1.11, 10.24], [-17.14, 4.75, 10.33], [-15.33, 3.41, 11.21], [-17.13, 0.49, 12.07], [-15.33, 1.82, 13.04], [-17.13, 4.11, 13.1], [-15.33, 5.44, 14.06], [-17.13, 2.51, 14.92], [-15.33, 1.18, 15.83], [-17.13, 4.81, 15.93], [-15.37, 3.43, 17.01], [-17.24, 0.43, 17.88], [-15.36, 1.63, 18.66], [-17.18, 4.07, 18.72], [-15.28, 5.24, 19.67], [-7.94, 0.21, 31.84], [-8.81, 2.35, 31.54], [-9.43, 4.63, 30.71], [-5.59, 3.8, 29.62], [-7.88, 3.17, 29.6], [-7.86, 5.97, 27.58], [-8.61, 2.31, 27.56], [-9.39, 4.54, 26.52], [-5.62, 3.78, 25.52], [-7.88, 3.07, 25.44], [-7.83, 5.86, 23.4], [-8.61, 2.21, 23.38], [-9.42, 4.43, 22.07], [-8.53, 0.71, 21.28], [-7.86, 2.86, 21.29], [-13.95, 0.21, 31.84], [-14.82, 2.35, 31.54], [-15.44, 4.63, 30.71], [-11.6, 3.8, 29.62], [-13.89, 3.17, 29.6], [-13.87, 5.97, 27.58], [-14.62, 2.31, 27.56], [-15.4, 4.54, 26.52], [-11.6, 3.81, 25.47], [-13.86, 3.11, 25.46], [-13.9, 5.98, 23.37], [-14.62, 2.32, 23.39], [-15.42, 4.58, 22.11], [-14.77, 0.88, 21.24], [-13.92, 2.98, 21.24], [-10.94, 3.18, 31.84], [-11.82, 5.32, 31.54], [-12.44, 1.67, 30.71], [-8.59, 0.83, 29.62], [-10.88, 0.21, 29.6], [-10.86, 3.01, 27.58], [-11.62, 5.28, 27.56], [-12.4, 1.57, 26.52], [-8.61, 0.8, 25.48], [-10.87, 0.13, 25.45], [-10.86, 3.07, 23.36], [-11.64, 5.26, 23.36], [-12.44, 1.61, 22.39], [-11.72, 3.37, 20.56], [-10.8, 0.34, 21.47], [-1.93, 0.21, 31.84], [-2.8, 2.35, 31.54], [-3.42, 4.63, 30.71], [-17.61, 3.8, 29.62], [-1.87, 3.17, 29.6], [-1.85, 5.97, 27.58], [-2.6, 2.31, 27.56], [-3.38, 4.54, 26.52], [-17.62, 3.81, 25.52], [-1.86, 3.09, 25.47], [-1.95, 5.89, 23.45], [-2.65, 2.23, 23.46], [-3.42, 4.45, 22.25], [-2.27, 0.76, 21.26], [-1.76, 3.02, 21.42], [-16.95, 3.18, 31.84], [-17.83, 5.32, 31.54], [-0.42, 1.67, 30.71], [-14.6, 0.83, 29.62], [-16.89, 0.21, 29.6], [-16.87, 3.01, 27.58], [-17.63, 5.28, 27.56], [-0.38, 1.57, 26.52], [-14.62, 0.83, 25.49], [-16.86, 0.16, 25.5], [-16.82, 3.14, 23.43], [-17.67, 5.3, 23.49], [-0.41, 1.67, 22.7], [-17.77, 4.15, 21.22], [-16.98, 0.39, 21.59], [-4.93, 3.18, 31.84], [-5.81, 5.32, 31.54], [-6.43, 1.67, 30.71], [-2.58, 0.83, 29.62], [-4.87, 0.21, 29.6], [-4.85, 3.01, 27.58], [-5.61, 5.28, 27.56], [-6.39, 1.57, 26.52], [-2.64, 0.81, 25.53], [-4.88, 0.1, 25.43], [-4.89, 2.97, 23.46], [-5.61, 5.16, 23.37], [-6.32, 1.36, 22.36], [-5.67, 3.53, 21.33], [-4.57, 1.09, 20.77]], "largest_force_eV_per_A": 0.022}, "run_times": ["structure search with the learned potential PET-MAD and D3 (190 atoms): 401 s on 16 vCPUs (AMD EPYC).", "r²SCAN+rVV10 relaxation of a slab in our DFT code, 3 runs (90 to 190 atoms): 375 to 1,401 s each on 16 vCPUs (Intel Xeon).", "r²SCAN+rVV10 single point of a slab in our DFT code, 3 runs (90 to 190 atoms): 113 to 730 s each on 16 vCPUs (Intel Xeon)."]}